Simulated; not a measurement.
{"formula": "BaSrMgSbAs", "space_group": "Cmc2_1", "property": "Pockels effect", "method": {"name": "r²SCAN perturbation theory for χ⁽²⁾, the Raman tensors and the Born charges, and r²SCAN+rVV10 finite displacements for the vibrations at Γ, in a clamped cell at 0 K and at low optical frequency", "program": "The DFT code, with our own scripts for combining those by Veithen, Gonze and Ghosez's formula", "known_error": "In our tests on three crystals whose gaps in r²SCAN are under 1.5 eV, CdSe's r was 0.9 times the measured one, GaAs's 1.4 times, and CuCl's had the wrong sign."}, "notes": ["r is in Voigt's notation, with x, y and z along a, b and c. Symmetry gives the entries that aren't listed, and all change sign in the inverted crystal.", "Each largest value is over all polarisations of the light and directions of the field. The field's sense, which isn't given, is the one that makes r positive, and its parts' signs follow that.", "A field E changes the refractive index n by −n³rE/2.", "The values leave out spin–orbit coupling.", "The remaining notes are on the crystal's structure and ground state.", "Without spin–orbit coupling, a narrow gap in r²SCAN+rVV10 of a compound of Sb, Te, Hg or Tl can be too wide as well as too narrow."], "structure": {"cell": {"a": 4.587, "b": 16.967, "c": 8.522}, "sites": [["Ba", "4a", 0, 0.0499, 0], ["Sr", "4a", 0, 0.2108, 0.3582], ["Mg", "4a", 0, 0.4008, 0.1473], ["Sb", "4a", 0, 0.4358, 0.8065], ["As", "4a", 0, 0.1755, 0.7173]], "relaxed_in": "r²SCAN+rVV10", "starting_structure": "a calculated one from the Open Quantum Materials Database"}, "values": {"largest_r_pm_per_V": 2.31, "largest_n3r_pm_per_V": 57.0, "largest_n3r_over_the_permittivity_along_the_field_pm_per_V": 3.94, "of_the_largest_r": {"light_polarised": "along c", "field": "along c", "electrons_part_pm_per_V": -0.09, "ions_part_pm_per_V": 2.4, "clamped_permittivity_along_the_field": 14.5, "vibrations_that_give_most": [{"frequency_cm-1": 114, "part_pm_per_V": 1.25, "kinetic_energy": "64% on Sb, 16% on Ba and 11% on Sr"}, {"frequency_cm-1": 172, "part_pm_per_V": 0.39, "kinetic_energy": "85% on Mg"}, {"frequency_cm-1": 121, "part_pm_per_V": 0.29, "kinetic_energy": "45% on Sr, 23% on Sb, 17% on As and 14% on Ba"}]}, "r_pm_per_V": {"r33": -2.31, "r23": 1.47, "r42": 0.93, "r13": 0.38, "r51": 0.22}, "electrons_parts_pm_per_V": {"r33": 0.09, "r23": 0.58, "r42": 0.55, "r13": 0.51, "r51": 0.51}, "ions_parts_pm_per_V": {"r33": -2.4, "r23": 0.89, "r42": 0.37, "r13": -0.13, "r51": -0.3}, "refractive_indices_for_light_polarised": {"along a": 2.939, "along b": 2.846, "along c": 2.913}}, "ground_state": {"method": "r²SCAN+rVV10", "program": "dft", "energy_above_hull_meV_per_atom": 50, "magnetic_order": "none"}, "notes_on_the_results": {"notes": ["The electrons' response keeps r²SCAN's own gap, which is about 1.1 eV on its k-mesh, though a mesh can miss the band edges. The cell is clamped, as above its acoustic resonances, so the part that a piezoelectric strain adds is left out.", "The product n³r is largest for about the same light and field as r.", "The ratio of n³r to the clamped permittivity along the field is largest for about the same light and field as r."]}, "run_times": {"this_property": ["r²SCAN DFPT Raman tensors and χ⁽²⁾ with their ground state (10 atoms, 75 k-points, 600-point k-mesh for the density and further k-points of its own for the field's response): 7.7 min on 16 vCPUs (AMD EPYC).", "r²SCAN+rVV10 finite-difference Γ-point phonons with their ground state (10 atoms, 80 k-points): 89 s on 16 vCPUs (AMD EPYC).", "r²SCAN DFPT permittivity and Born charges with their ground state (10 atoms, 80 k-points, further k-points of its own for the field's response): 59 s on 16 vCPUs (AMD EPYC).", "Together these used 2.7 vCPU-hours."]}}